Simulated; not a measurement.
{"formula": "K4LaNp3O12", "space_group": "C2/m", "property": "Bader charges", "method": {"name": "r²SCAN+U (U = 1 eV on Np), with Bader's analysis of the density", "program": "our DFT code", "known_error": "In our tests on over 100 crystals, our DFT code's and VASP's mean charges of an element differed by 0.01 e in the median, and by about 0.3 e at most, in perchlorates, where our DFT code's match a calculation with all the electrons."}, "notes": ["Sites are numbered by element in the order of the structure's list, and are given only where an element's atoms differ by 0.05 e or more.", "A Bader charge is not an oxidation state: in a salt it's usually smaller, and in an alloy it also counts how the atoms share the space.", "Our own script averages the atoms' charges, and gives any maximum of the density on a bond between two like atoms of a non-metal or metalloid to those atoms.", "The values leave out spin–orbit coupling.", "The remaining notes are on the crystal's structure and ground state.", "The ground state's moments on neptunium are the spins alone, without the orbital moments that spin–orbit coupling brings. The real moments on neptunium, and their order, may be quite different, or they may vanish.", "With spin–orbit coupling a gap in r²SCAN+U is usually too narrow, so it needn't be nearer the real one than the gap without.", "r²SCAN+U can choose the wrong magnetic order, or give one to a crystal that really has none.", "With a U, an order of the f orbitals can distort a crystal far more than it really does."], "caution": "The crystal's structure or ground state is in some doubt; see the notes after the results.", "values": {"mean_charges_e": {"K": 0.86, "La": 2.18, "Np": 2.79, "O": -1.16}, "charges_of_unlike_sites_e": {"Np1": 2.7, "Np2": 2.83}, "mean_basin_volumes_Å3": {"K": 18.8, "La": 18.3, "Np": 14.5, "O": 15.6}}, "structure": {"cell": {"a": 8.629, "b": 12.259, "c": 7.494, "beta": 125.11}, "sites": [["K", "2a", 0, 0, 0], ["K", "2b", 0, 0.5, 0], ["K", "4f", 0.25, 0.25, 0.5], ["La", "2c", 0, 0, 0.5], ["Np", "2d", 0, 0.5, 0.5], ["Np", "4e", 0.25, 0.25, 0], ["O", "4g", 0, 0.2354, 0], ["O", "4i", 0.2592, 0, 0.469], ["O", "8j", 0.1159, 0.3696, 0.7606], ["O", "8j", 0.15, 0.136, 0.7708]], "relaxed_in": "r²SCAN+U (U = 1 eV on Np)", "starting_structure": "a calculated one from the Alexandria database"}, "ground_state": {"method": "r²SCAN+U", "program": "our DFT code", "energy_above_hull_meV_per_atom": 12, "magnetic_order": "antiferromagnetic"}, "notes_on_the_results": {"notes": ["The remaining notes are on the crystal's structure and ground state.", "The crystal's relaxation began in space group Im-3m with 20 atoms in the primitive cell, and didn't keep that symmetry.", "The ground state's band edges weren't searched for again with spin–orbit coupling, so its gap with that may be too wide."]}, "run_times": {"this_property": ["Our DFT code, r²SCAN+U single point with Bader charges (40 atoms, 54 k-points, spin-polarised): 1.7 min on 16 vCPUs (Intel Xeon)."]}}